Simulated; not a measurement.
{"formula": "Ca3TcO6", "space_group": "R-3", "property": "Bader charges", "method": {"name": "r²SCAN, with Bader's analysis of the density", "program": "our DFT code", "known_error": "In our tests on over 100 crystals, our DFT code's and VASP's mean charges of an element differed by 0.01 e in the median, and by about 0.3 e at most, in perchlorates, where our DFT code's match a calculation with all the electrons."}, "notes": ["Sites are numbered by element in the order of the structure's list, and are given only where an element's atoms differ by 0.05 e or more.", "A range is over the atoms of one site, which the magnetic order or its distortion makes unlike.", "A Bader charge is not an oxidation state: in a salt it's usually smaller, and in an alloy it also counts how the atoms share the space.", "Our own script averages the atoms' charges, and gives any maximum of the density on a bond between two like atoms of a non-metal or metalloid to those atoms.", "The remaining notes are on the crystal's structure and ground state.", "r²SCAN can choose the wrong magnetic order, or give one to a crystal that really has none."], "caution": "The crystal's structure or ground state is in some doubt; see the notes after the results.", "values": {"mean_charges_e": {"Ca": 1.59, "Tc": 2.56, "O": -1.22}, "charges_of_unlike_sites_e": {"O1": {"from": -1.24, "to": -1.18}, "O2": {"from": -1.24, "to": -1.18}}, "mean_basin_volumes_Å3": {"Ca": 12.0, "Tc": 9.0, "O": 15.4}}, "structure": {"cell": {"a": 9.341, "c": 10.888}, "sites": [["Ca", "18f", 0.0425, 0.27, 0.2035], ["Tc", "3a", 0, 0, 0], ["Tc", "3b", 0, 0, 0.5], ["O", "18f", 0.0268, 0.178, 0.8966], ["O", "18f", 0.0268, 0.1848, 0.4036]], "relaxed_in": "r²SCAN", "starting_structure": "a calculated one from the Alexandria database"}, "ground_state": {"method": "r²SCAN", "program": "our DFT code", "energy_above_hull_meV_per_atom": 0, "magnetic_order": "ferromagnetic"}, "notes_on_the_results": {"notes": ["The remaining notes are on the crystal's structure and ground state.", "A distortion to a lower symmetry strains the crystal by up to 0.7% and shifts atoms by up to 0.04 Å, which is averaged out in the structure that is given.", "Without a U, the gap in r²SCAN of a compound with moments on an open d shell can be several times too narrow."]}, "run_times": {"this_property": ["Our DFT code, r²SCAN single point with Bader charges (20 atoms, 128 k-points, spin-polarised): 30 s on 16 vCPUs (AMD EPYC)."]}}